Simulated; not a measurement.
{"formula": "CuScHfSe4", "space_group": "Imma", "property": "point defect", "of": {"defect": "Cu vacancy"}, "method": {"name": "r²SCAN supercell at one k-point, searched from several starting structures in PBEsol, corrected for its size, and set against HSE06's band edges", "program": "VASP 6.6.1, with our DFT code for the band edges and the permittivity, and pydefect 0.10.1 for the correction", "known_error": "This sort of defect wasn't checked systematically, but donors' levels deeper than 0.1 eV were 0.4 eV from measured ones on average, and anion vacancies' 0.6 eV; formation energies were 0.5 eV off for Schottky and Frenkel pairs, nearly all in halides, and a like calculation of neutral oxygen vacancies was 0.8 eV off; those tests had no host whose gap r²SCAN closes."}, "notes": ["The values leave out spin–orbit coupling.", "The remaining notes are on the crystal's structure and ground state.", "r²SCAN puts Cu's and Ag's filled d levels too high, so such a compound's gap is typically 0.6 to 1.1 eV too narrow, and can close."], "caution": "Some of these results are doubtful; see the notes after them.", "values": {"host_band_gap_eV": 0.59, "stable_charges": [0, -1], "transition_levels": [{"charges": "0/-1", "above_valence_band_eV": 0.01, "below_conduction_band_eV": 0.58, "kind": "shallow acceptor"}], "formation_energy_with_fermi_level_at_valence_band_top_eV": {"0": 0.44, "-1": 0.44}, "formation_energy_with_fermi_level_in_mid_gap_eV": 0.15, "growth_for_these_energies": {"favours_the_defect": "most", "chemical_potentials_from_elements_at_0_K_eV": {"Cu": -0.22}, "in_equilibrium_with": ["solid HfSe₂ from the Materials Project", "solid CuSe from our own calculations", "solid Sc₂Se₃ from the Materials Project"]}, "opposite_growth": {"chemical_potentials_from_elements_at_0_K_eV": {"Cu": 0.0}, "in_equilibrium_with": ["elemental Cu"], "adds_to_formation_energy_eV": 0.22}}, "structure": {"cell": {"a": 7.692, "b": 7.707, "c": 10.906}, "sites": [["Cu", "4e", 0, 0.25, 0.6198], ["Sc", "4a", 0, 0, 0], ["Hf", "4c", 0.25, 0.25, 0.25], ["Se", "8h", 0, 0.0066, 0.2494], ["Se", "8i", 0.2443, 0.25, 0.0062]], "relaxed_in": "r²SCAN", "starting_structure": "a calculated one from the Alexandria database"}, "ground_state": {"method": "r²SCAN", "program": "our DFT code", "energy_above_hull_meV_per_atom": 0, "magnetic_order": "none"}, "notes_on_the_results": {"notes": ["Charges from +1 to −1 were calculated, in a supercell of 56 atoms whose images lie 10.9 Å apart. There, at one mean-value k-point, away from Γ, VASP relaxed six defect structures with PBEsol, and then, with r²SCAN, the best at each charge that the defect held. A relaxation stops, often at its first step in the second functional, once it is predicted to gain under 4 meV more in the first or 8 meV in the second, and that gain is counted. One that runs out of steps may have up to 50 meV left. The size correction (after Kumagai and Oba) uses a static permittivity of 19 to 32 by axis, from our DFT code's perturbation theory with r²SCAN. That functional gives this crystal next to no gap, so the permittivity is a rough one, from a coarse k-mesh that avoids the points of high symmetry.", "Aligned by the mean electrostatic potential, HSE06's valence-band top lies 0.38 eV below r²SCAN's, and its conduction-band bottom 0.18 eV above r²SCAN's, whose gap is 0.02 eV with the supercell's settings. Since its bands meet or nearly do, r²SCAN's edges needn't be the same states as HSE06's, so whatever rests on them is rough. Unless it is said below, a deep level stays put while those edges move, so its depth changes by that edge's shift.", "The level (0/−1) is shallow: no deeper state of its hole was found by a search that began in PBEsol, and a hydrogen-like model with a calculated band mass of 0.36 free-electron masses binds it by under 0.01 eV.", "At a charge of −1, its 4 nearest Se (at first 2.40 to 2.44 Å away) move by under 0.05 Å on average.", "With the Fermi level less than 0.14 eV below the conduction-band bottom its energy is below zero, so it would form until it had pushed the Fermi level back.", "With so narrow a gap in r²SCAN the bands are far from parabolic, so the band mass is rough, and so is a shallow level's depth."]}, "run_times": {"this_property": ["Our DFT code, r²SCAN single point (14 atoms, 3×3×3 k-mesh): 18 s on 4 vCPUs (Intel Xeon).", "Our DFT code, HSE06 single point, 2 runs (14 atoms, 48 k-points): 1.9 to 3.6 min each on 16 vCPUs (Intel Xeon).", "Our DFT code, HSE06 single point with band energies (14 atoms, 48 k-points, bands at 4 k-points): 4.6 min on 16 vCPUs (Intel Xeon).", "Our DFT code, r²SCAN single point with band energies (14 atoms, 4×4×4 k-mesh, bands at 4 k-points): 27 s on 4 vCPUs (Intel Xeon).", "Our DFT code, r²SCAN DFPT permittivity and Born charges with their ground state (14 atoms, 3×3×3 k-mesh): 7.3 min on 16 vCPUs (Intel Xeon).", "Our DFT code, r²SCAN DFPT Γ-point phonons with their ground state (14 atoms, 3×3×3 k-mesh): 34 min on 16 vCPUs (Intel Xeon).", "pydefect, finite-size charge corrections, 5 runs: 2 to 3 s each on 4 vCPUs, summing to 13 s.", "Its runs, timed or not, include those on the perfect crystal, and any on an element, but not those behind its hull of competing phases."]}}